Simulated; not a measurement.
{"formula": "Ti3Ga2O", "space_group": "P4_132", "property": "orbital make-up of the electronic states", "method": {"name": "r²SCAN, with Löwdin's projections of the states", "program": "our DFT code", "known_error": "In our tests on 61 crystals, our DFT code and VASP agreed within 0.05 eV on a centre and 1 point on a share nine times in ten, but another choice of orbitals often changes a share by 10 to 60% of itself, and typically moves a centre by 0.1 eV, or by 0.3 for an early metal's d and 0.7 for a metal's p."}, "notes": ["Our DFT code projects the states on free atoms' orbitals, made orthogonal by Löwdin's method, and our own script averages over energy, so counts and shares are approximate.", "A shell's centre is the mean energy of the middle 80% of its filled states, over all its element's atoms, and its marks are the means around their 10% and 90% points. Its count includes its share of the bonds, so a formally empty shell has one too.", "What a shell has below the lowest energy that is counted, as in the 2s bands of N, O and F, is left out, so its count can be short.", "Energies are from the Fermi level, and states are counted down to −12 eV, or −17 for Ga 4s. A shell may have gaps between its marks, so its centre is a mean and needn't be a level. Weight in a distant band can pull a mark far out, and the centre too.", "Densities of states are of both spins, and are converged to about 5%, except beside narrow peaks and in dips. Those at the Fermi level are averaged over about 0.1 eV, so beside a steep edge they take in its tail.", "The rest of the states lies in shells that aren't named, such as most elements' outer s, or in no orbital, as between the atoms. Most metals' empty p shells aren't projected on, so their neighbours' counts and shares take in part of that weight."], "values": {"filled_shells": {"Ti 3d": {"electrons_per_atom": 2.9, "centre_eV": -1.74, "lower_mark_eV": -6.4, "upper_mark_eV": -0.4}, "Ga 4s": {"electrons_per_atom": 1.0, "centre_eV": -7.68, "lower_mark_eV": -10.1, "upper_mark_eV": -3.4}, "Ga 4p": {"electrons_per_atom": 2.5, "centre_eV": -3.57, "lower_mark_eV": -7.9, "upper_mark_eV": -1.4}, "O 2p": {"electrons_per_atom": 4.9, "centre_eV": -7.09, "lower_mark_eV": -7.9, "upper_mark_eV": -5.9}}, "states_at_the_fermi_level_per_eV_per_atom": 0.22, "mean_states_per_eV_per_atom_in_ranges_from_the_fermi_level": {"−1.5 to 0 eV": 0.67, "−0.3 to 0 eV": 0.34, "0 to 0.3 eV": 0.37, "0 to 1.5 eV": 0.52}, "shares_at_the_fermi_level_percent": {"Ti 3d": 84, "Ga 4p": 9, "Ga 4s": 2, "O 2p": 2, "the rest": 4}, "states_at_the_fermi_level_per_eV_per_atom_of_its_element": {"Ti 3d": 0.38, "Ga 4s": 0.012, "Ga 4p": 0.059, "O 2p": 0.023}}, "structure": {"cell": {"a": 6.823}, "sites": [["Ti", "12d", 0.125, 0.2068, 0.4568], ["Ga", "8c", 0.0703, 0.0703, 0.0703], ["O", "4a", 0.375, 0.375, 0.375]], "relaxed_in": "r²SCAN", "starting_structure": "a calculated one from the Alexandria database"}, "ground_state": {"method": "r²SCAN", "program": "our DFT code", "energy_above_hull_meV_per_atom": 0, "magnetic_order": "none"}, "notes_on_the_results": {"notes": ["Within 1.5 eV of the Fermi level the density of states, per eV and atom and averaged over about 0.1 eV, is highest (1.20) at −0.70 eV. It stays above half of that from −1.28 to −0.28 eV. Unaveraged, it is under 0.002, as in a gap or a very light band, from about −1.69 to −1.34 eV."]}, "run_times": {"this_property": ["Our DFT code, r²SCAN single point with density of states (24 atoms, 5×5×5 k-mesh, 10×10×10 k-mesh for the density of states): 45 s on 16 vCPUs (AMD EPYC)."]}}